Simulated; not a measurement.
{"formula": "PtSnSe", "space_group": "P2_13", "property": "electric field gradients and quadrupole couplings", "method": {"name": "r²SCAN", "program": "dft", "known_error": "In our tests on 74 crystals, 83 quadrupole couplings of various elements lay typically 10% from the measured ones, and within 25% four times in five, though small ones can be far off."}, "notes": ["The gradients are for atoms at rest. Vzz is the tensor's principal value of largest size.", "Spin–orbit coupling is left out, which can move the gradients at and beside Pt and Sn. In our tests it moved some heavy elements' by next to nothing, and Bi's in Bi₂Se₃ by over half."], "values": {"sites": {"Pt": {"Vzz_1e21_V_per_m2": null}, "Sn": {"Vzz_1e21_V_per_m2": 22.5, "asymmetry": 0.0}, "Se": {"Vzz_1e21_V_per_m2": -5.5, "asymmetry": 0.0, "Vzz_axis": "along ⟨111⟩ (towards a neighbouring Sn)"}}}, "structure": {"cell": {"a": 6.319}, "sites": [["Pt", "4a", 0.003, 0.003, 0.003], ["Sn", "4a", 0.378, 0.378, 0.378], ["Se", "4a", 0.6221, 0.6221, 0.6221]], "relaxed_in": "r²SCAN", "starting_structure": "a calculated one from the Materials Project"}, "ground_state": {"method": "r²SCAN", "program": "dft", "energy_above_hull_meV_per_atom": 7, "magnetic_order": "none"}, "notes_on_the_results": {"notes": ["In 10²¹ V/m², Vzz comes out as −6.51 (asymmetry 0.00) at Pt. That isn't given as a value, since it's what is left of large parts that cancel, on which our codes have disagreed.", "Among the atoms of Se, Vzz lies along 4 different directions.", "By Löwdin's projections, Se's p orbital along the axis of Vzz holds 1.46 electrons, and the two across it 1.51 each on average. These counts move charge from anions to cations, so they compare only between sites with like neighbours, and to about 0.03 electron. In our tests an imbalance of under 0.2 electron followed the gradient poorly.", "The remaining notes are on the crystal's structure and ground state.", "The crystal lies 7 meV per atom above another structure of this formula, one built by analogy with a form of PtGeSe, in space group Pca2_1.", "At its size, the gap in r²SCAN is typically 20 to 40% too narrow, by our tests, and can be under half the real one."]}, "run_times": {"this_property": ["r²SCAN single point with electric field gradients (12 atoms, 250 k-points): 16 s on 4 vCPUs (AMD EPYC).", "r²SCAN single point (12 atoms, 250 k-points): 21 s on 4 vCPUs (AMD EPYC).", "Together these used 2.5 vCPU-minutes."]}}